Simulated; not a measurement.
{"formula": "Ba2Cu5F14", "space_group": "C2/c", "property": "electronic permittivity and Born charges", "method": {"name": "HSE06 perturbation theory, with the ions held, on the structure from r²SCAN, in its magnetic order", "program": "dft", "known_error": "In our tests of HSE06 on 15 magnetic insulators, beside four in which it gave no value or didn't finish, the electronic permittivity was typically 6% from the measured one, and no crystal's mean error was much over 10%, except in two compounds of Eu, whose values were 20 and 51% too high."}, "notes": ["The indices and the reflectance, at normal incidence, hold well below the gap and above the vibrations, and the polarisability is by Clausius and Mossotti's relation. A single permittivity is a mean over directions, and the single index and the reflectance follow from the mean electronic permittivity. The principal indices are listed lowest first, and the birefringence is their spread.", "Tensors have x along a and y in the plane of a and b, and a Born tensor is that of the atom at its site's listed position, with a row for each direction of the field. An element's sites are numbered in the structure's order.", "The structure's stability wasn't tested in HSE06.", "The remaining notes are on the crystal's structure and ground state.", "r²SCAN can choose the wrong magnetic order, or give one to a crystal that really has none."], "caution": "Some of these results are doubtful; see the notes after them.", "values": {"electronic_permittivity": 2.44, "refractive_index": 1.56, "principal_refractive_indices": [1.54, 1.572, 1.576], "birefringence": 0.037, "reflectance_below_the_gap": 0.048, "electronic_polarisability_Å3_per_formula_unit": 21.5, "electronic_permittivity_tensor": [[2.48, 0, -0.01], [0, 2.47, 0], [-0.01, 0, 2.37]], "born_charges_e": [{"site": "Ba", "mean": 2.69, "tensor": [[2.65, -0.14, 0.13], [-0.03, 2.81, 0.08], [0.03, 0.06, 2.61]]}, {"site": "Cu1", "mean": 2.24, "tensor": [[2.23, 0, 0.08], [0, 2.19, 0], [0.12, 0, 2.29]]}, {"site": "Cu2", "mean": 2.08, "tensor": [[2.22, -0.02, -0.07], [-0.06, 2.31, -0.03], [-0.09, -0.02, 1.71]]}, {"site": "Cu3", "mean": 2.08, "tensor": [[2.23, 0.05, -0.19], [0.07, 1.98, 0.15], [-0.07, 0.23, 2.03]]}, {"site": "F1", "mean": -1.14, "tensor": [[-1.02, -0.05, 0.1], [-0.03, -1.63, 0.18], [0.1, 0.19, -0.78]]}, {"site": "F2", "mean": -1.16, "tensor": [[-0.95, 0, 0.15], [0, -1.51, 0.13], [0.14, 0.16, -1.01]]}, {"site": "F3", "mean": -1.16, "tensor": [[-1.3, -0.13, -0.1], [-0.17, -0.93, 0], [-0.14, 0.01, -1.26]]}, {"site": "F4", "mean": -1.08, "tensor": [[-1.0, -0.17, -0.35], [-0.2, -0.99, -0.08], [-0.38, -0.09, -1.24]]}, {"site": "F5", "mean": -1.08, "tensor": [[-1.55, 0.03, 0.22], [0, -0.8, 0.07], [0.28, 0.04, -0.89]]}, {"site": "F6", "mean": -1.2, "tensor": [[-1.41, -0.02, 0.22], [-0.06, -1.03, -0.06], [0.19, -0.07, -1.17]]}, {"site": "F7", "mean": -1.14, "tensor": [[-1.0, -0.05, -0.14], [-0.08, -1.28, 0.14], [-0.13, 0.16, -1.14]]}]}, "structure": {"cell": {"a": 18.123, "b": 6.637, "c": 10.358, "beta": 117.19}, "sites": [["Ba", "8f", 0.1628, 0.1165, 0.1299], ["Cu", "4e", 0, 0.1471, 0.25], ["Cu", "8f", 0.0353, 0.3592, 0.6399], ["Cu", "8f", 0.1751, 0.3808, 0.4921], ["F", "8f", 0.0314, 0.0742, 0.6412], ["F", "8f", 0.0364, 0.3526, 0.1327], ["F", "8f", 0.0769, 0.3711, 0.8883], ["F", "8f", 0.1094, 0.1482, 0.3955], ["F", "8f", 0.1409, 0.3407, 0.6408], ["F", "8f", 0.2223, 0.3654, 0.3633], ["F", "8f", 0.2506, 0.4211, 0.1059]], "relaxed_in": "r²SCAN", "starting_structure": "a measured one from the Crystallography Open Database"}, "ground_state": {"method": "r²SCAN", "program": "dft", "energy_above_hull_meV_per_atom": 0, "magnetic_order": "antiferromagnetic"}, "notes_on_the_results": {"notes": ["Where the gap without exact exchange is narrow or closed, as it is here, HSE06's electronic permittivity can be far off.", "The remaining notes are on the crystal's structure and ground state.", "Without a U, the gap in r²SCAN of a compound with moments on an open d shell can be several times too narrow."]}, "run_times": {"this_property": ["HSE06 single point (42 atoms, 24 k-points, spin-polarised): 7.3 min on 16 vCPUs (Intel Xeon).", "HSE06 DFPT permittivity and Born charges with their ground state (42 atoms, 24 k-points, further k-points of its own for the field's response, spin-polarised): 61 min on 32 vCPUs (Intel Xeon).", "Together these used 34 vCPU-hours."]}}